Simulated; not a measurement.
{"formula": "Ti3Cu4", "space_group": "I4/mmm", "property": "relaxed structure and formation energy", "method": {"name": "r²SCAN", "program": "dft", "known_error": "On alloys and other crystals with few anions or none in our tests, it missed measured formation enthalpies by 0.05 eV per atom and volumes by 1.5% on average."}, "notes": ["A learned potential took the relaxation's first steps, and DFT finished it. No distortion of lower symmetry was looked for, except any that an order of spins or orbitals brings, so the crystal may be unstable against one.", "The hull is built from a list of measured and predicted phases of these elements, in the same method. Most of those were relaxed by a learned potential and then loosely by DFT, which in a few left the potential's cell as it was.", "In our tests the cohesive energies of 22 transition metals missed by 0.4 eV per atom on average, and a compound carries its elements' errors in proportion.", "The states at the Fermi level are averaged over about 0.1 eV.", "A label such as Ti1 counts that element's sites, in the structure's order.", "The formation energy is relative to ω-Ti (lower in r²SCAN than its usual form) and fcc Cu.", "Our list of phases has no other structure of this formula, so none was compared.", "r²SCAN can give a metal moments that are too large, or that the real one lacks, and can choose the wrong order."], "caution": "Some of these results are doubtful; see the notes after them.", "structure": {"cell": {"a": 3.113, "c": 19.793}, "sites": [["Ti", "2a", 0, 0, 0], ["Ti", "4e", 0, 0, 0.293], ["Cu", "4e", 0, 0, 0.1342], ["Cu", "4e", 0, 0, 0.4295]], "relaxed_in": "r²SCAN", "before_relaxation": {"source": "a measured one from the Crystallography Open Database", "space_group": "I4/mmm", "cell": {"a": 3.12, "c": 19.94}, "sites": [["Ti", "2a", 0, 0, 0], ["Ti", "4e", 0, 0, 0.295], ["Cu", "4e", 0, 0, 0.135], ["Cu", "4e", 0, 0, 0.43]]}}, "values": {"formation_energy_eV_per_atom": -0.14, "energy_above_hull_meV_per_atom": 0, "cohesive_energy_eV_per_atom": 4.37, "band_gap_eV": 0.0, "states_at_fermi_level_per_eV_per_atom": 0.35, "unenhanced_sommerfeld_coefficient_mJ_per_K2_per_mol_of_atoms": 0.83, "density_g_per_cm3": 6.89, "volume_Å3_per_atom": 13.7, "magnetic_order": "antiferromagnetic", "kind_of_order_is_decided_in_this_method": false, "net_moment_μB_per_formula_unit": 0.0, "dimensions_of_bonding": 3, "is_polar": false, "nearest_neighbours_Å": {"Cu–Cu": 2.54, "Ti–Cu": 2.61}, "neighbours": {"Ti1": "10 Cu (8 at 2.61 and 2 at 2.66 Å) and 4 Ti at 3.11 Å", "Ti2": "6 Cu (4 at 2.63, 1 at 2.70 and 1 at 3.14 Å) and 8 Ti (4 at 2.78 and 4 at 3.11 Å)", "Cu1": "4 Cu at 2.54 Å and 6 Ti (4 at 2.63, 1 at 2.66 and 1 at 3.14 Å) [4 more Cu at 3.11 Å]", "Cu2": "5 Cu (4 at 2.54 and 1 at 2.79 Å) and 5 Ti (4 at 2.61 and 1 at 2.70 Å)"}, "lowest_mixture_of_other_formulas": [{"formula": "Ti2Cu3", "space_group": "P4/nmm", "share_of_atoms": 0.714, "formation_energy_eV_per_atom": -0.135, "structure_is_from": "the Materials Project"}, {"formula": "TiCu", "space_group": "P4/nmm", "share_of_atoms": 0.286, "formation_energy_eV_per_atom": -0.143, "structure_is_from": "the Materials Project"}], "energy_above_that_mixture_meV_per_atom": -3}, "measured": ["Measured at an unlisted temperature: a = 3.120 Å and c = 19.940 Å (Naturwissenschaften 51, 507, 1964; COD 1525233). The relaxed volume is 1.2% smaller. In the measured cell, the relaxed fractional coordinates put every atom within 0.04 Å of its measured place.", "Measured: formation enthalpy -68 kJ/mol (calorimetry).", "Measured: volume 13.86 Å³/atom (diffraction)."], "notes_on_the_results": {"notes": ["The relaxed crystal is itself among the listed phases, one from the Materials Project, and the Materials Project or the COD lists a sample in its space group.", "The magnetic order is undecided, since the lowest states are too close to rank with confidence."]}, "run_times": {"relaxation_and_ground_state": ["r²SCAN single point, 8 runs: from 16 s (7 atoms, 100 k-points, spin-polarised) to 86 s (14 atoms, 242 k-points, spin-polarised, light settings) on 4 vCPUs (Intel Xeon), summing to 6.6 min.", "r²SCAN single point, 6 runs (spin-polarised): from 20 s (7 atoms, 1,600 k-points, light settings) to 3.1 min (28 atoms, 400 k-points, light settings) on 16 vCPUs, summing to 7.0 min.", "r²SCAN relaxation (7 atoms, 400 k-points, spin-polarised, 6 steps): 44 s on 16 vCPUs (Intel Xeon).", "r²SCAN single point with band energies (14 atoms, 512 k-points, bands at 147 k-points, spin-polarised): 76 s on 16 vCPUs (Intel Xeon).", "Together these used 2.8 vCPU-hours."]}}